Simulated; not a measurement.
{"title": "On α-cristobalite SiO₂(101) with 4.9 F per nm², B(CH₃)₃ hands one CH₃ to one Si atom, and leaves with one of the surface's halogen atoms", "sort": "barrier of a ligand exchange", "process": "A model of a step in thermal atomic layer etching. Materials and reagents are varied systematically, so this pair needn't be a known or workable etch.", "equation": "F* + B(CH₃)₃ → CH₃* + BF(CH₃)₂", "notation": "A star marks what is bound to the surface. Each gas is the one written molecule, though some would condense or form dimers, as those of Al and Ga do strongly.", "surface": "α-cristobalite SiO₂(101) with 4.9 F per nm². The reacting atom is one of the top Si atoms, chosen for its bonds to F. It starts with 3 O and 1 F as neighbours, of which 1 F is terminal. Only paths that hand the ligand to that atom were searched.", "series": [{"series": "On fluorides and fluorinated surfaces, B(CH₃)₃ hands one CH₃ to a metal atom, and leaves with one of the surface's halogen atoms", "what_changes": "the surface", "here": "α-cristobalite SiO₂(101) with 4.9 F per nm²"}, {"series": "On α-cristobalite SiO₂(101) with 4.9 F per nm², a reagent hands one CH₃ to one Si atom, and leaves with one of the surface's halogen atoms", "what_changes": "the reagent", "here": "B(CH₃)₃"}, {"series": "On α-cristobalite SiO₂(101) with 4.9 F per nm², M(CH₃)₃ hands one CH₃ to one Si atom, and leaves with one of the surface's halogen atoms", "what_changes": "the central atom M", "here": "B"}, {"series": "On α-cristobalite SiO₂(101) with 4.9 F per nm², BL₃ hands one L to one Si atom, and leaves with one of the surface's halogen atoms", "what_changes": "the ligand L", "here": "CH₃"}], "method": {"slab": "The slab was cut from the bulk crystal, with two sheets of tetrahedra. Its lowest layers are held at the bulk's places, and their cut bonds are capped with H. Its top was annealed with the learned potential PET-MAD-S 1.6, and r²SCAN+rVV10 then chose among several forms. For this record DFT relaxed all but the 40 held atoms of the slab's 104 (Si₃₂H₈O₅₆F₈), in a periodic cell of 12.86 by 12.86 Å at 99° (1.63 nm²) that is 25 Å high.", "dft": "Plane-wave PAW DFT, with a cutoff of 570 eV (around which the plane waves fade out), the Γ point alone, Gaussian smearing of 0.02 eV and a dipole correction. Each gas is one molecule in a box, at the same cutoff. Structures were converged on r²SCAN+rVV10's own forces, to 0.03 eV/Å unless a doubt says otherwise, by our optimiser, in which a learned potential only chooses the next point. Each energy is then a single point with a search for lower electronic states, magnetic ones included. The values in HSE06-D3(BJ), rev-vdW-DF2, RPBE and ωB97M-V are such single points on r²SCAN+rVV10's structures, and not those methods' own minima or saddles. RPBE has no dispersion term, so can put a state that dispersion binds, as it does a large adsorbed molecule, far too high.", "search": "Paths were searched with the potential PET-MAD (PET-MAD-S 1.6, learned from r²SCAN without spin), with D3(BJ) added. From 3 choices of reacting atoms it relaxed 224 poses with the bonds half made, tried to climb from 32 of them to saddles, and drove the bonds from 20 other starts, and found 50 paths, repeats included. One of the lowest paths was then tried in DFT. Each saddle has a negative curvature in DFT, and was followed down on both sides. A lower path, or another reaction altogether, may exist. Any barrier between the gas and the path's start wasn't searched for in DFT. Where a path's products lie above its saddle, it was ranked mostly by their energy in the potential. The potential also searched for deeper bound states, from about 30 starts in which the ligand had already passed. By the potential, none was deep enough for its rise to the products to exceed the path's largest.", "clusters": "A value “on a cluster” is the slab's in ωB97M-V, plus the named method's less ωB97M-V's on C3H12BFO3Si, which is cut from each structure around the reacting atoms, with H on its 3 cut bonds. A gas is its own cluster. Those runs are the DFT code's, all-electron and scalar-relativistic, with the functionals in x2c-TZVPPall with added diffuse functions, and with no counterpoise correction. CCSD(T) is on restricted Hartree–Fock orbitals, with a frozen core and frozen natural orbitals, in x2c-TZVPPall, and MP2 adds the step to x2c-QZVPPall with diffuse functions, without extrapolating. Whatever the cluster leaves out, such as most of a molecule's binding by dispersion, stays the hybrid's. As a test of the cut, the change from r²SCAN+rVV10 to ωB97M-V in the barrier differs by 0.01 eV between cluster and slab, or 1% of that value.", "zero_point_terms": "They are harmonic, from the vibrations of 18 atoms at and around the reacting bonds, with all the others held.", "warnings": "The optimiser's points go through the program's interface for dynamics, which can warn of a trajectory's energy whenever the search jumps to an unrelated structure. A real change of electronic state at a given structure shows against its single point, and is then listed as a doubt."}, "known_errors": ["This sort missed our check against the temperatures at which chlorosilanes begin to exchange Cl for F on fluoride powders, which tests only an order. Over 14 cases, the path's highest point over the free reagent in r²SCAN+rVV10 put 16 of 22 like pairs (73%) in the measured order, where the mark was 75% and chance gives 50%. No other reagent or sort of surface was tested. Si(CH₃)₄, which doesn't react, lay above SiCl₄ on 5 of the 5 fluorides that have both values, where the mark was 5 of 6. No single step's measured barrier was found.", "A search with twice the effort and another seed led DFT to a highest saddle or a product over 0.1 eV lower in 8 of 28 repeated cases (by up to 1.19 eV), and to another sort of outcome in 3. On bare oxides alone, it found a lower one in 4 of 7. A finer k-mesh changed 14 cases' energies by 0.003 eV on average (0.4% of their mean size), and by at most 0.01.", "Molecules and crystals passed our check of the changes between like cases, against measured or tabulated enthalpies, which include the vibrations that these energies lack. r²SCAN+rVV10's mean errors, with their shares of the enthalpies' mean size, were 0.17 eV (5%) for 19 sublimations of halides, 0.10 eV (9%) for 13 gaseous dimers and adducts, 0.31 eV (33%) for 9 gas reactions that each exchange two to four F for Cl (half of it from InF₃ alone) and 0.33 eV (35%) for 4 reactions that form gaseous acetylacetonates. In the first two groups its values mostly lie above the enthalpies. On r²SCAN+rVV10's structures the four shares were 4, 8, 50 and 52% in HSE06-D3(BJ); 11, 10, 39 and 46% in rev-vdW-DF2; 43, 42, 41 and 53% in RPBE; 4, 5, 35 and 24% in ωB97M-V.", "Energies are electronic ones, extrapolated to no smearing, with no zero-point, thermal or entropy terms and no spin–orbit coupling. They hold for this slab and coverage, and the slab's size wasn't varied for this case."], "reacting_bonds": {"site_and_mechanism": "B goes to a terminal F of the same Si atom", "bonds_to_form": ["C110–Si82", "B105–F102"], "bonds_to_break": ["B105–C110"], "bonds_free_to_break_or_stay": ["F102–Si82"]}, "outcome": "One saddle was found on the path.", "values": [{"quantity": "barrier", "definition": "The energy of the saddle less that of the path's start.", "eV": {"r²SCAN+rVV10": 1.82, "CCSD(T) on a cluster": 1.99, "HSE06-D3(BJ)": 1.84, "rev-vdW-DF2": 1.76, "RPBE": 2.04, "ωB97M-V": 1.84}, "agreement": "The slab's 4 methods with dispersion span 0.08 eV, or 4% of r²SCAN+rVV10's value.", "zero_point_term_to_add_eV": {"r²SCAN+rVV10": 0.04}}, {"quantity": "saddle's energy from the gas", "definition": "The energy of the saddle less that of the reactants apart. It's negative where the saddle lies below the gas's level.", "eV": {"r²SCAN+rVV10": 1.5, "CCSD(T) on a cluster": 1.67, "HSE06-D3(BJ)": 1.52, "rev-vdW-DF2": 1.5, "RPBE": 2.28, "ωB97M-V": 1.51}, "agreement": "The slab's 4 methods with dispersion agree on the sign, and span 0.02 eV, or 1% of r²SCAN+rVV10's value. RPBE, without dispersion, has the same sign as r²SCAN+rVV10.", "zero_point_term_to_add_eV": {"r²SCAN+rVV10": 0.07}}, {"quantity": "reverse barrier", "definition": "The energy of the saddle less that of the path's end.", "eV": {"r²SCAN+rVV10": 2.08, "CCSD(T) on a cluster": 2.22, "HSE06-D3(BJ)": 2.13, "rev-vdW-DF2": 2.08, "RPBE": 2.35, "ωB97M-V": 2.13}, "agreement": "The slab's 4 methods with dispersion span 0.05 eV, or 2% of r²SCAN+rVV10's value.", "zero_point_term_to_add_eV": {"r²SCAN+rVV10": 0.04}}, {"quantity": "largest rise", "definition": "Each method's own largest rise from one state to a later one, between the reactants and the products, among the states that it calculated. In r²SCAN+rVV10 it's from the path's start to the saddle.", "eV": {"r²SCAN+rVV10": 1.82, "CCSD(T) on a cluster": 1.99, "HSE06-D3(BJ)": 1.84, "rev-vdW-DF2": 1.76, "RPBE": 2.28, "ωB97M-V": 1.84}, "agreement": "The slab's 4 methods with dispersion span 0.08 eV, or 4% of r²SCAN+rVV10's value.", "zero_point_term_to_add_eV": {"r²SCAN+rVV10": 0.04}}, {"quantity": "adsorption energy", "definition": "The energy of the path's start less that of the reactants apart. It's negative where the gas binds, before it reacts. Only places near the reacting sites were searched.", "eV": {"r²SCAN+rVV10": -0.32, "CCSD(T) on a cluster": -0.32, "HSE06-D3(BJ)": -0.32, "rev-vdW-DF2": -0.26, "RPBE": 0.24, "ωB97M-V": -0.33}, "agreement": "The slab's 4 methods with dispersion agree on the sign, and span 0.07 eV, or 22% of r²SCAN+rVV10's value. RPBE, without dispersion, has the opposite sign to r²SCAN+rVV10.", "zero_point_term_to_add_eV": {"r²SCAN+rVV10": 0.04}}, {"quantity": "reaction energy", "definition": "The energy of the products apart less that of the reactants apart. It's negative where the step releases energy. The surface after was relaxed from this path's end, and may not be in its lowest form.", "eV": {"r²SCAN+rVV10": -0.22, "CCSD(T) on a cluster": -0.19, "HSE06-D3(BJ)": -0.28, "rev-vdW-DF2": -0.29, "RPBE": -0.22, "ωB97M-V": -0.26}, "agreement": "The slab's 4 methods with dispersion agree on the sign, and span 0.07 eV, or 32% of r²SCAN+rVV10's value. RPBE, without dispersion, has the same sign as r²SCAN+rVV10.", "zero_point_term_to_add_eV": {"r²SCAN+rVV10": 0.01}}, {"quantity": "reaction energy before anything leaves", "definition": "The energy of the path's end less that of the reactants apart.", "eV": {"r²SCAN+rVV10": -0.58, "CCSD(T) on a cluster": -0.55, "HSE06-D3(BJ)": -0.61, "rev-vdW-DF2": -0.58, "RPBE": -0.07, "ωB97M-V": -0.62}, "agreement": "The slab's 4 methods with dispersion agree on the sign, and span 0.04 eV, or 7% of r²SCAN+rVV10's value. RPBE, without dispersion, has the same sign as r²SCAN+rVV10.", "zero_point_term_to_add_eV": {"r²SCAN+rVV10": 0.03}}, {"quantity": "desorption energy of what leaves", "definition": "The energy of the products apart less that of the path's end. It includes the surface's relaxation afterwards, and no barrier to it was searched for.", "eV": {"r²SCAN+rVV10": 0.36, "CCSD(T) on a cluster": 0.36, "HSE06-D3(BJ)": 0.33, "rev-vdW-DF2": 0.29, "RPBE": -0.15, "ωB97M-V": 0.36}, "agreement": "The slab's 4 methods with dispersion agree on the sign, and span 0.07 eV, or 19% of r²SCAN+rVV10's value. RPBE, without dispersion, has the opposite sign to r²SCAN+rVV10.", "zero_point_term_to_add_eV": {"r²SCAN+rVV10": -0.02}}], "rate_constants": {"about": "log₁₀ of rates in s⁻¹ over one saddle at one site, by harmonic transition-state theory. Each takes its method's energies, and r²SCAN+rVV10's quantum vibrations of the atoms that the zero-point terms cover, with those under 50 cm⁻¹ raised to that. The spread is that of the methods with dispersion. It isn't the whole error, since tunnelling, other paths, anharmonic motion and the other atoms' entropy are left out. None is given where a barrier is too low for the theory, or from a molecule that the method binds by under 3kT. They haven't been checked against measurements, and aren't rates of growth or etching.", "tables": [{"of": "From the gas over the saddle. It's for a free site and an ideal gas at 1 Torr, and holds while adsorbed molecules mostly desorb again. None is given where they would mostly fill the site.", "rates": [{"celsius": 150, "log10_per_second": {"r²SCAN+rVV10": -19.6, "CCSD(T) on a cluster": -21.6, "HSE06-D3(BJ)": -19.8, "rev-vdW-DF2": -19.6, "RPBE": -28.9, "ωB97M-V": -19.8}, "spread_in_decades": 2.0}, {"celsius": 250, "log10_per_second": {"r²SCAN+rVV10": -16.0, "CCSD(T) on a cluster": -17.6, "HSE06-D3(BJ)": -16.2, "rev-vdW-DF2": -16.0, "RPBE": -23.5, "ωB97M-V": -16.1}, "spread_in_decades": 1.6}, {"celsius": 350, "log10_per_second": {"r²SCAN+rVV10": -13.5, "CCSD(T) on a cluster": -14.9, "HSE06-D3(BJ)": -13.7, "rev-vdW-DF2": -13.6, "RPBE": -19.9, "ωB97M-V": -13.7}, "spread_in_decades": 1.4}]}, {"of": "From the path's start over the saddle. The molecule can desorb instead, so this doesn't rank gases by how readily they react.", "rates": [{"celsius": 150, "log10_per_second": {"r²SCAN+rVV10": -11.5, "CCSD(T) on a cluster": -13.5, "HSE06-D3(BJ)": -11.7, "rev-vdW-DF2": -10.8, "RPBE": null, "ωB97M-V": -11.8}, "spread_in_decades": 2.7}, {"celsius": 250, "log10_per_second": {"r²SCAN+rVV10": -7.4, "CCSD(T) on a cluster": -9.0, "HSE06-D3(BJ)": -7.6, "rev-vdW-DF2": -6.8, "RPBE": null, "ωB97M-V": -7.6}, "spread_in_decades": 2.2}, {"celsius": 350, "log10_per_second": {"r²SCAN+rVV10": -4.6, "CCSD(T) on a cluster": -5.9, "HSE06-D3(BJ)": -4.7, "rev-vdW-DF2": -4.1, "RPBE": null, "ωB97M-V": -4.8}, "spread_in_decades": 1.8}]}, {"of": "Backwards from the path's end over the saddle. The molecule can desorb instead, so this doesn't rank gases by how readily they react.", "rates": [{"celsius": 150, "log10_per_second": {"r²SCAN+rVV10": -15.2, "CCSD(T) on a cluster": -16.8, "HSE06-D3(BJ)": -15.7, "rev-vdW-DF2": -15.2, "RPBE": null, "ωB97M-V": -15.8}, "spread_in_decades": 1.6}, {"celsius": 250, "log10_per_second": {"r²SCAN+rVV10": -10.4, "CCSD(T) on a cluster": -11.8, "HSE06-D3(BJ)": -10.9, "rev-vdW-DF2": -10.5, "RPBE": null, "ωB97M-V": -10.9}, "spread_in_decades": 1.4}, {"celsius": 350, "log10_per_second": {"r²SCAN+rVV10": -7.3, "CCSD(T) on a cluster": -8.4, "HSE06-D3(BJ)": -7.6, "rev-vdW-DF2": -7.3, "RPBE": null, "ωB97M-V": -7.7}, "spread_in_decades": 1.1}]}]}, "states": {"about": "All of these are r²SCAN+rVV10's, unless a key names another method. An atom's number is its place in the cell, and a bonded neighbour is any atom within about 1.3 times the sum of the covalent radii, which at a saddle can be a mere contact. Energies count from the surface before the step, with any arriving gas far away. An imaginary wavenumber is from DFT's curvature along a direction that the optimiser's model gave, so its size is a lower limit. Stiff vibrations are the harmonic ones above 1300 cm⁻¹, of the atoms around the reacting bonds alone. A slab's gap and edges are those of the whole thin slab at its k-points, surface states and underside included, so they aren't the material's own. Where a molecule has no bound empty level, its LUMO is a state of its box. The dipole is the whole cell's, and is positive where its positive end is on top.", "in_order": [{"state": "the surface before the step", "is": "a minimum", "lengths_Å": {"F102–Si82": 1.57}, "bonded_neighbours_Å": {"Si82": "F102 1.57, O86 1.61, O80 1.61, O58 1.62", "F102": "Si82 1.57"}, "bader_charges_e": {"Si82": 3.37, "F102": -0.86}, "gap_eV": {"r²SCAN+rVV10": 7.07, "HSE06-D3(BJ)": 8.23}, "band_edges_from_the_vacuum_eV": {"r²SCAN+rVV10": {"highest_filled": -9.39, "lowest_empty": -2.32}, "HSE06-D3(BJ)": {"highest_filled": -10.29, "lowest_empty": -2.06}}, "dipole_e_Å": -1.07}, {"state": "the arriving gas", "is": "a molecule of BC₃H₉", "lengths_Å": {"B105–C110": 1.57}, "bonded_neighbours_Å": {"B105": "C114 1.57, C106 1.57, C110 1.57", "C110": "H113 1.09, H111 1.09, H112 1.10, B105 1.57"}, "bader_charges_e": {"B105": 2.08, "C110": -0.67}, "homo_lumo_gap_eV": {"r²SCAN+rVV10": 6.66, "HSE06-D3(BJ)": 7.56}}, {"state": "the path's start", "is": "a minimum", "energy_eV": -0.32, "lengths_Å": {"C110–Si82": 3.66, "B105–F102": 3.15, "B105–C110": 1.57, "F102–Si82": 1.57}, "bonded_neighbours_Å": {"Si82": "F102 1.57, O86 1.60, O80 1.61, O58 1.62", "F102": "Si82 1.57", "B105": "C114 1.57, C106 1.57, C110 1.57", "C110": "H111 1.09, H113 1.09, H112 1.10, B105 1.57"}, "bader_charges_e": {"Si82": 3.37, "F102": -0.86, "B105": 2.08, "C110": -0.67, "sum over the atoms from the gas": 0.02}, "gap_eV": {"r²SCAN+rVV10": 5.32, "HSE06-D3(BJ)": 6.29}, "dipole_e_Å": -0.98}, {"state": "the saddle", "is": "a saddle", "energy_eV": 1.5, "lengths_Å": {"C110–Si82": 2.09, "B105–F102": 1.57, "B105–C110": 1.82, "F102–Si82": 1.79}, "angles_deg": {"B105–C110–Si82": 82, "F102–Si82–C110": 82, "C110–B105–F102": 97, "Si82–F102–B105": 99}, "imaginary_wavenumber_per_cm": 209, "bonded_neighbours_Å": {"Si82": "O86 1.62, O80 1.65, O58 1.67, F102 1.79, C110 2.09", "F102": "B105 1.57, Si82 1.79", "B105": "C114 1.57, C106 1.57, C110 1.82, F102 1.57", "C110": "H111 1.09, H113 1.09, H112 1.10, B105 1.82, Si82 2.09"}, "bader_charges_e": {"Si82": 3.31, "F102": -0.89, "B105": 2.09, "C110": -0.85}, "gap_eV": {"r²SCAN+rVV10": 6.23, "HSE06-D3(BJ)": 7.22}, "dipole_e_Å": -0.51}, {"state": "the path's end", "is": "a minimum", "energy_eV": -0.58, "lengths_Å": {"C110–Si82": 1.83, "B105–F102": 1.35, "B105–C110": 4.62, "F102–Si82": 4.08}, "bonded_neighbours_Å": {"Si82": "O86 1.62, O80 1.63, O58 1.64, C110 1.83", "F102": "B105 1.35", "B105": "F102 1.35, C106 1.56, C114 1.56", "C110": "H113 1.09, H111 1.09, H112 1.09, Si82 1.83"}, "bader_charges_e": {"Si82": 3.26, "F102": -0.85, "B105": 2.21, "C110": -0.81}, "gap_eV": {"r²SCAN+rVV10": 5.92, "HSE06-D3(BJ)": 6.96}, "dipole_e_Å": -0.52}, {"state": "the surface after the step", "is": "a minimum", "lengths_Å": {"C110–Si82": 1.83}, "stiff_vibrations_per_cm": [1442, 1447, 3035, 3117, 3120], "bonded_neighbours_Å": {"Si82": "O86 1.63, O80 1.63, O58 1.64, C110 1.83", "C110": "H113 1.09, H111 1.09, H112 1.09, Si82 1.83"}, "bader_charges_e": {"Si82": 3.26, "C110": -0.81}, "gap_eV": {"r²SCAN+rVV10": 6.92, "HSE06-D3(BJ)": 7.95}, "band_edges_from_the_vacuum_eV": {"r²SCAN+rVV10": {"highest_filled": -8.91, "lowest_empty": -1.99}, "HSE06-D3(BJ)": {"highest_filled": -9.68, "lowest_empty": -1.74}}, "dipole_e_Å": -0.76}, {"state": "the leaving gas", "is": "a molecule of BC₂H₆F", "lengths_Å": {"B105–F102": 1.34}, "bonded_neighbours_Å": {"F102": "B105 1.34", "B105": "F102 1.34, C114 1.56, C106 1.56"}, "bader_charges_e": {"F102": -0.85, "B105": 2.21}, "homo_lumo_gap_eV": {"r²SCAN+rVV10": 6.97, "HSE06-D3(BJ)": 7.8}}]}, "structures": {"about": "Positions in Å of the reacting groups and the atoms that hold them, with the vacuum along +z. The minima and saddles are r²SCAN+rVV10's. The slab is periodic in its plane, so two bonded atoms may be printed a cell apart.", "the path's start": "O58 3.64 1.49 11.75; O80 2.19 3.56 12.38; Si82 3.50 2.71 12.79; O86 4.81 3.64 12.81; F102 3.31 2.15 14.25; B105 4.23 4.52 16.12; C106 5.76 4.63 15.78; H107 6.06 3.69 15.31; H108 6.03 5.44 15.10; H109 6.38 4.71 16.68; C110 3.18 5.35 15.32; H111 2.14 5.00 15.39; H112 3.20 6.37 15.74; H113 3.43 5.49 14.26; C114 3.77 3.62 17.32; H115 2.82 3.12 17.14; H116 4.51 2.89 17.65; H117 3.60 4.29 18.17", "the saddle": "O58 3.67 1.55 11.82; O80 2.32 3.53 12.32; Si82 3.58 2.71 13.01; O86 4.87 3.69 12.90; F102 4.33 1.49 14.09; B105 3.76 2.01 15.46; C106 4.98 2.61 16.26; H107 5.73 1.83 16.41; H108 5.47 3.44 15.75; H109 4.69 2.96 17.25; C110 2.68 3.31 14.79; H111 1.63 3.08 14.61; H112 2.74 3.38 15.89; H113 2.90 4.35 14.53; C114 2.85 0.86 16.04; H115 2.05 0.56 15.37; H116 3.46 -0.02 16.24; H117 2.39 1.15 16.99", "the path's end": "O58 3.66 1.52 11.74; O80 2.21 3.56 12.40; Si82 3.50 2.69 12.87; O86 4.80 3.66 12.84; F102 7.16 2.22 14.61; B105 7.74 1.77 15.74; C106 9.29 1.68 15.78; H107 9.57 0.64 15.59; H108 9.79 2.30 15.04; H109 9.69 1.91 16.77; C110 3.28 1.99 14.55; H111 2.42 1.32 14.59; H112 4.17 1.42 14.83; H113 3.13 2.78 15.28; C114 6.78 1.36 16.90; H115 5.84 0.94 16.55; H116 7.24 0.67 17.61; H117 6.53 2.27 17.46"}, "run_times": ["search for a molecule's low forms with the learned potential OrbMol-v2, 2 runs (10 to 13 atoms): 18 to 21 s each on 8 vCPUs (AMD EPYC).", "search for the step's paths with the learned potential PET-MAD and D3(BJ) (117 atoms): 4,192 s on 16 vCPUs (AMD EPYC).", "r²SCAN+rVV10 relaxation, with the learned potential PET-MAD choosing the steps, 7 runs (104 to 117 atoms): 36 to 280 s each on 16 vCPUs (AMD EPYC, Intel Xeon).", "r²SCAN+rVV10 single point, with a search for lower electronic states, 10 runs (104 to 117 atoms): 45 to 145 s each on 16 vCPUs (AMD EPYC, AMD EPYC 9755, Intel Xeon, Intel Xeon 6975P-C).", "r²SCAN+rVV10 relaxation of a molecule in the DFT code, with the learned potential PET-MAD choosing the steps, 3 runs (10 to 13 atoms): 71 to 85 s each on 8 vCPUs (AMD EPYC, Intel Xeon).", "r²SCAN+rVV10 single point of a molecule in the DFT code, with a search for lower electronic states, 5 runs (10 to 13 atoms): 42 to 61 s each on 8 vCPUs (AMD EPYC, AMD EPYC 9755, Intel Xeon).", "r²SCAN+rVV10 search for saddles and their ends in the DFT code, with the learned potential PET-MAD choosing the steps (117 atoms): 1,061 s on 16 vCPUs (Intel Xeon).", "rev-vdW-DF2 single point of a molecule in the DFT code, with a search for lower electronic states, 4 runs (10 to 13 atoms): 19 to 44 s each on 8 vCPUs (AMD EPYC).", "RPBE single point of a molecule in the DFT code, with a search for lower electronic states, 4 runs (10 to 13 atoms): 9 to 26 s each on 8 vCPUs (AMD EPYC).", "HSE06-D3(BJ) single point of a molecule in the DFT code, with a search for lower electronic states, 4 runs (10 to 13 atoms): 22 to 54 s each on 8 vCPUs (AMD EPYC).", "ωB97M-V single point of a molecule in the DFT code, with a search for lower electronic states, 2 runs (10 to 13 atoms): 58 to 81 s each on 8 vCPUs (AMD EPYC).", "rev-vdW-DF2 single point, with a search for lower electronic states, 3 runs (104 to 107 atoms): 32 to 52 s each on 16 vCPUs (AMD EPYC).", "RPBE single point, with a search for lower electronic states, 3 runs (104 to 107 atoms): 19 to 46 s each on 16 vCPUs (AMD EPYC).", "HSE06-D3(BJ) single point, with a search for lower electronic states, 2 runs (104 to 107 atoms): 16 to 18 s each on one H200.", "ωB97M-V single point, with a search for lower electronic states, 2 runs (104 to 107 atoms): 29 to 31 s each on one H200.", "rev-vdW-DF2 single points on 4 structures in the DFT code, with a search for lower electronic states (117 atoms): 332 s on 16 vCPUs (AMD EPYC 9755).", "RPBE single points on 4 structures in the DFT code, with a search for lower electronic states (117 atoms): 179 s on 16 vCPUs (AMD EPYC 9755).", "HSE06-D3(BJ) single points on 4 structures in the DFT code, with a search for lower electronic states (117 atoms): 56 s on one H100.", "ωB97M-V single points on 4 structures in the DFT code, with a search for lower electronic states (117 atoms): 110 s on one H100.", "r²SCAN+rVV10 force constants by finite differences in the DFT code, 5 runs (104 to 117 atoms): 197 to 2,470 s each on 16 vCPUs (AMD EPYC, AMD EPYC 9755, Intel Xeon).", "r²SCAN+rVV10 force constants by finite differences in the DFT code, 2 runs (10 to 13 atoms): 194 to 238 s each on 8 vCPUs (AMD EPYC).", "search for bound states with the learned potential PET-MAD and D3(BJ) (117 atoms): 309 s on 16 vCPUs (AMD EPYC).", "HSE06-D3(BJ) single point, with a search for lower electronic states (104 atoms): 127 s on 16 vCPUs (AMD EPYC).", "ωB97M-V single point, with a search for lower electronic states (104 atoms): 360 s on 16 vCPUs (AMD EPYC).", "search for low forms with the learned potential PET-MAD and D3(BJ) (107 atoms): 985 s on 16 vCPUs (Intel Xeon).", "r²SCAN+rVV10 relaxation of a molecule in the DFT code, with the learned potential OrbMol-v2 choosing the steps, 2 runs (10 to 13 atoms): 19 to 30 s each on 16 vCPUs (AMD EPYC).", "a run of the DFT code that needed more memory, 2 runs (10 to 13 atoms): 47 to 98 s each on 8 vCPUs (AMD EPYC).", "ωB97M-V single point of a molecule in the DFT code, with a search for lower electronic states, 2 runs (10 to 13 atoms): 16 to 26 s each on one H200.", "single points of a molecule or a capped cluster in HSE06-D3(BJ), ωB97M-V, r²SCAN+rVV10, in a triple-zeta basis, in the DFT code, 7 runs (8 to 21 atoms): 5 to 23 s each on 8 vCPUs (AMD EPYC).", "CCSD(T) of a molecule or a capped cluster in a triple-zeta basis, with MP2 in a quadruple-zeta one, in the DFT code, 4 runs (8 to 13 atoms): 16 to 48 s each on 8 vCPUs (AMD EPYC).", "CCSD(T) of a molecule or a capped cluster in a triple-zeta basis, with MP2 in a quadruple-zeta one, in the DFT code, 3 runs (21 atoms): 92 to 144 s each on 16 vCPUs (AMD EPYC, Intel Xeon)."]}